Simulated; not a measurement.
{"formula": "Sr(OH)2", "space_group": "Pnma", "property": "point defect", "of": {"defect": "O vacancy", "site_is_one_of": [["O", "4c", 0.3737, 0.25, 0.8706], ["O", "4c", 0.3939, 0.25, 0.3473]]}, "method": {"name": "DD-RSH-CAM supercell at one k-point, with the atoms held where r²SCAN left them after a search in PBEsol, and corrected for its size", "program": "VASP 6.6.1, with our DFT code for the band gap and the permittivities, and pydefect 0.10.1 for the correction", "known_error": "Seven anion vacancies' levels were 0.2 eV from measured ones on average."}, "notes": ["Charges from +2 to 0 were calculated, in a supercell of 80 atoms whose images lie 9.9 Å apart. There, at one mean-value k-point, away from Γ, VASP relaxed six defect structures with PBEsol, and then, with r²SCAN, the best at each charge that the defect held. A relaxation stops, often at its first step in the second functional, once it is predicted to gain under 4 meV more in the first or 8 meV in the second, and that gain is counted. One that runs out of steps may have up to 50 meV left. The size correction (after Kumagai and Oba) uses a static permittivity of 8.8 to 9.6 by axis.", "In our tests on nine oxides of Zn, Cd or main-group metals, DD-RSH-CAM's gap was always wider than the measured one, by 0.7 eV on average. So this gap may be too wide, and levels may lie nearer one edge or both than is given.", "The remaining notes are on the crystal's structure and ground state.", "The gap in r²SCAN is typically 20 to 30% too narrow, by our tests."], "caution": "Some of these results are doubtful; see the notes after them.", "values": {"host_band_gap_eV": 8.56, "stable_charges": [2, 0], "further_charges_may_be_stable": true, "transition_levels": [{"charges": "+2/0", "above_valence_band_eV": 5.09, "below_conduction_band_eV": 3.47}]}, "structure": {"cell": {"a": 9.833, "b": 3.915, "c": 6.041}, "sites": [["Sr", "4c", 0.1602, 0.25, 0.102], ["O", "4c", 0.3737, 0.25, 0.8706], ["O", "4c", 0.3939, 0.25, 0.3473], ["H", "4c", 0.4093, 0.25, 0.1885], ["H", "4c", 0.4717, 0.25, 0.8718]], "relaxed_in": "r²SCAN", "starting_structure": "a calculated one from the Materials Project"}, "ground_state": {"method": "r²SCAN", "program": "our DFT code", "energy_above_hull_meV_per_atom": 0, "magnetic_order": "none"}, "notes_on_the_results": {"notes": ["VASP then ran DD-RSH-CAM on three of the defect's structures and on the perfect cell, with the atoms held. Those are the states that were stable in r²SCAN or might become so, and the hybrid hasn't tested any other charge. The valence-band top is the perfect cell's highest level, moved by r²SCAN's step from its k-point to the true top, and the gap of 8.6 eV is DD-RSH-CAM's by our DFT code. DD-RSH-CAM's share of exact exchange falls from 100% at short range to 38% at long range, which is the inverse of the crystal's electronic permittivity, and is half way between at 0.4 Å.", "As the Fermi level rises through the gap, the defect's charge goes from +2 to 0. (+2/0) lies 5.09 eV above the valence-band top and 3.47 eV below the conduction-band bottom. It takes more than one electron at once (negative U), and there the charge +1 lies 1.28 eV higher. No negative state was found to be stable in the gap.", "Counting from the valence-band top, the study from r²SCAN's energies, in HSE06's gap of 5.9 eV, has (+2/0) at 3.08 eV. That puts (+2/0) 2.84 eV below HSE06's conduction-band bottom.", "At a charge of +2, one O atom nearby moves 1.4 Å, to lie between two empty sites, and then has 2 H at 0.98 to 1.05 Å. At a charge of 0, one H atom nearby moves 1.0 Å, into the empty site, and then has 1 H at 1.84 Å and 3 Sr at 2.53 to 2.58 Å.", "At a charge of +2, DD-RSH-CAM leaves a force of 1.2 eV/Å, net of any in the perfect cell, on an atom, so that state might gain up to some tenths of an eV by relaxing.", "It didn't settle on every site, so a lower one may have been missed. No run was made at a negative charge, since the search stops where PBEsol shows no level of the defect's own for more electrons, so such a state isn't ruled out.", "At a charge of 0 it has in effect become H on O's site beside a vacancy of H. No barrier to that change was calculated, so a plain vacancy may persist, with other levels. Only the nearest neighbours are listed, so longer bonds may be left out.", "The remaining notes are on the crystal's structure and ground state.", "An estimate puts this formula's other structure higher. It rests on a stored DFT result in ABINIT's r²SCAN, shifted by a fit to the scale of our DFT code's r²SCAN. Only the shift depends on a structure that a learned potential relaxed."]}, "run_times": {"this_property": ["Our DFT code, r²SCAN DFPT permittivity and Born charges with their ground state (20 atoms, 40 k-points, further k-points of its own for the field's response): 13 s on 16 vCPUs (AMD EPYC).", "Our DFT code, RPA@r²SCAN dielectric matrix at one q-point with its ground state (20 atoms, 4 k-points, 970 empty bands, 150 eV screening cutoff): 23 s on 16 vCPUs (Intel Xeon).", "Our DFT code, DD-RSH-CAM single point (20 atoms, 30 k-points): 45 s on 16 vCPUs (Intel Xeon).", "Our DFT code, DD-RSH-CAM's screened stand-in single point with band energies (20 atoms, 30 k-points, bands at 2 k-points): 48 s on 16 vCPUs (Intel Xeon).", "Our DFT code, r²SCAN single point (20 atoms, 40 k-points): 6 s on 4 vCPUs (Intel Xeon).", "Our DFT code, HSE06 single point with band energies (20 atoms, 30 k-points, bands at 2 k-points): 36 s on 16 vCPUs (AMD EPYC).", "Our DFT code, r²SCAN single point with band energies (20 atoms, 96 k-points, bands at 4 k-points): 15 s on 4 vCPUs (Intel Xeon).", "Our DFT code, r²SCAN DFPT Γ-point phonons, permittivity and Born charges with their ground state (20 atoms, 40 k-points, further k-points of its own for the field's response): 32 s on 16 vCPUs (AMD EPYC).", "pydefect, finite-size charge corrections, 8 runs: 2 to 3 s each on 4 vCPUs (AMD EPYC), summing to 19 s.", "Its runs, timed or not, include those on the perfect crystal, and the semilocal search for the defect's structures."]}}